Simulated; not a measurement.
{"formula": "Bi2MgSe4", "space_group": "R-3m", "property": "spin–orbit splittings at the band edges", "method": {"name": "r²SCAN with spin–orbit coupling", "program": "dft", "known_error": "In our tests on 11 semiconductors with no atom heavier than tellurium, r²SCAN's split-off energies were typically 5% under the measured ones (in Carrier and Wei, arXiv:cond-mat/0403409), while its gaps are usually too narrow, and its spin splittings have had only one test against measurement (Sakano et al., arXiv:1205.3005)."}, "notes": ["The bands, and so the gap, were made self-consistent with spin–orbit coupling, with no atom moved.", "The crystal has an inversion, which with time reversal keeps every level twofold, so no band's spins are split.", "The remaining notes are on the crystal's structure and ground state.", "The ground state's two gaps alone don't show whether spin–orbit coupling has inverted the bands.", "Without spin–orbit coupling, the gap in r²SCAN+rVV10 of a compound of Pb, Bi or Po can be far wider than the real one, as it is in PbTe and Bi₂Te₃.", "With spin–orbit coupling a gap in r²SCAN+rVV10 is usually too narrow, unless the bands are inverted, so it needn't be nearer the real one than the gap without."], "caution": "Some of these results are doubtful; see the notes after them.", "structure": {"cell": {"a": 4.072, "c": 39.001}, "sites": [["Mg", "3a", 0, 0, 0], ["Bi", "6c", 0, 0, 0.4226], ["Se", "6c", 0, 0, 0.1296], ["Se", "6c", 0, 0, 0.2958]], "relaxed_in": "r²SCAN+rVV10", "starting_structure": "a guess, made by putting other elements into a known structure and scaling its cell"}, "values": {"r²SCAN_gap_without_the_coupling_eV": 1.04, "r²SCAN_gap_with_the_coupling_eV": 0.38, "valence_top_at": "Γ", "conduction_bottom_at": "Γ", "valence_spin_splitting_meV": 0, "valence_spin_splitting_coefficient_α_eV_Å": 0, "conduction_spin_splitting_meV": 0, "conduction_spin_splitting_coefficient_α_eV_Å": 0}, "ground_state": {"method": "r²SCAN+rVV10", "program": "dft", "energy_above_hull_meV_per_atom": 12, "magnetic_order": "none"}, "notes_on_the_results": {"notes": ["In so narrow a gap the coupling may have inverted the bands, which this calculation doesn't check.", "Without the coupling, neither edge is a threefold level that lies clear of the other bands, so no split-off energy is given."]}, "run_times": {"this_property": ["r²SCAN single point, 2 runs (7 atoms): 7 s (64 k-points) and 13 s (256 k-points) on 4 vCPUs (AMD EPYC).", "r²SCAN single point with band energies, 2 runs (7 atoms, 64 k-points): 6 s (bands at 3 k-points) and 12 s (bands at 48 k-points) on 4 vCPUs (AMD EPYC).", "r²SCAN+SOC single point with band energies (7 atoms, 64 k-points, with a search for the band edges over many further k-points): 8 s on 16 vCPUs (AMD EPYC).", "Together these used 4.7 vCPU-minutes."]}}